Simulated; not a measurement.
{"property": "capture of carriers at a defect's level", "host": "monoclinic HfO₂", "formula": "HfO2", "space_group": "P2_1/c", "defect": "an interstitial B", "symbol": "B_i", "level": "(0/-1)", "series": ["Capture at the levels of B_i in monoclinic HfO₂", "Capture at the (0/-1) level of B_i in monoclinic HfO₂, alone and with a neighbouring defect", "Capture at the (0/-1) level of interstitials in monoclinic HfO₂", "Capture at the (0/-1) level of interstitial B, in several hosts"], "method": "Every value is calculated by DFT, and not measured, in our plane-wave PAW DFT code. Each is under its method's name: the screened hybrid HSE06; DD-r²SCAN, which is r²SCAN with a share of 1/ε∞ = 0.22 of unscreened exact exchange; the middle-range hybrid HISS; or plain r²SCAN, whose gap is too narrow. The cell has 144 sites, on r²SCAN's lattice, with one mean-value k-point and smooth cutoffs centred on 510 eV (HSE06 and HISS) and 540 eV (DD-r²SCAN and r²SCAN). Each charge's start came from a search of many sites, shapes and spins in r²SCAN and HSE06. HSE06 relaxed those starts. To find two states that a downhill path joins, one charge's structure is then given the other charge and relaxed. Each method relaxed both states at those spins, and followed each along the line through the minima, with closed shells kept unpolarised. Lower electronic states were searched for at both minima's structures, and not at the other points. The points take a looser SCF tolerance than the default, which moved a test's energy by under 0.2 meV. Where the carrier leaves its orbital on the defect, the difference of the two curves is extended as a straight line. Levels have Kumagai and Oba's correction (Phys. Rev. B 89, 195205), and count from that method's own band edges. The ions beyond the cell are added, as a second vibration that a point charge displaces, to the relaxation energies, Huang–Rhys factors, light, barriers and cross-sections. Cross-sections follow Alkauskas, Yan and Van de Walle (Phys. Rev. B 90, 075202), on each method's anharmonic curves. All take HSE06's electron–phonon coupling with the bands within 26 meV of the edge, uncorrected for the cell's charge, and a point charge's Sommerfeld factor at HSE06's harmonic mean mass. That analysis is by our own code. There is no spin–orbit coupling, dispersion term, vibrational entropy or narrowing of the gap by vibrations.", "lab_check": {"result": "This kind missed most of the marks that were set before it was compared with measurements. Only its levels passed. The figures are HSE06's, mostly for Si, Ge and GaN, and no gate oxide or silicon nitride was checked.", "levels": "Passed in HSE06 and DD-r²SCAN, and missed in the other two. 55 of 57 were found, and missed by 0.13 eV on average (10% of the gap), and by up to 0.67. DD-r²SCAN's missed by 0.13, HISS's by 0.18 and r²SCAN's by 0.28. Differences within a host missed by 0.14 eV, which is 90% of their mean size, though those over 0.2 eV had the right sign in 93% of pairs. The only three in oxides (Ga₂O₃ and ZnO) were all about 0.4 eV too shallow (34 to 71% of their depth). HSE06's gaps of GaN and AlN are 8% too narrow, and the other hybrids' 5 to 16% too wide. Oxides' gaps may be further off.", "relaxation_energies": "Missed. 20 were too large by 0.17 eV on average (53% of the measured mean), as an offset and not a factor, and the other hybrids' were larger still. In GaN about 0.07 eV of that comes from how the measured ones are defined. Changes within a host were good to 28%, and those over 0.1 eV had the right sign in 96% of pairs. Ten phonon energies were 37% too low, largely as they leave out the ions beyond the cell.", "light": "Missed. All 16 energies were too low, by 0.45 eV on average (17%; DD-r²SCAN's missed by 12% and HISS's by 11%) and by up to 1.3 in ZnO, though changes over 0.2 eV within a host all had the right sign. Ten widths in GaN were within 11% on average, but their order was unreliable.", "cross_sections": "Missed badly. 30 of 44 got a value. The 16 that release under three times their relaxation energy were off by a median factor of 10, and by up to 10⁵. The other 14 were off by a median factor of about 6,000, and by up to 10¹⁰ or more, nearly all too low, as were all 7 at attractive centres.", "barriers": "Missed. The cross-sections' own had a value for only 11, which missed by 0.02 eV on average, or as much as their size. Of the 16 classical barriers on the curves, 8 were under 0.1 eV, and the rest were 0.12 to 2.3 eV. So a high barrier or a small cross-section here doesn't show that the real capture is slow."}, "known_error": "A random sample, of 69 levels of 25 defects, was repeated in HSE06 in a cell about twice as large, at one k-point. In gaps over 2 eV the levels moved by 0.3% of the gap on average, the relaxation energies by 1.5% of their mean and the barriers by 5% of theirs. In narrower gaps those were 1.3%, 7% and 27%, the last mostly in a few cases. Cross-sections typically moved under twofold, but at worst by over 10⁵ (in Ge). By the later, fuller set of those repeats, about one in nine distances between the minima, and one in seven Huang–Rhys factors, moved by 10% or more. Searching 26 crossings in all coordinates changed their barriers by about 20% of their mean, and lowered 5 by over 0.1 eV. In a small cell, VASP's HSE06 repeated 172 sums of the two relaxation energies to 0.3% of their mean in the wider gaps, and to 0.5% in the narrower. In one more it ended in another electronic state, and was 55% higher. A barrier that rests on an extended curve is rough. Searching 47 defects again, with three times the random moves, found a state that was over 0.1 eV lower at 5 of their 154 stable charges (3%), all in oxides.", "definitions": "Q is the mass-weighted distance along the straight line from the higher charge's minimum (x = 0) to the lower's (x = 1). A charge's relaxation energy is its energy at the other's structure above its own minimum. Its phonon energy is from the cell's curvature along Q about that minimum, and its Huang–Rhys factor counts the phonons in its relaxation. A barrier on the curves is the least classical energy at which the two states meet, with the carrier at its band's edge. Tunnelling or a crossing off the line can make a real activation energy far lower, and a repulsive centre's field adds to it. Marcus's is (released − λ)²/4λ, for the mean relaxation energy λ, where the two are within twofold. A capture is inverted if it releases more than the final charge's relaxation energy. Light's energies are vertical ones, between the level and that band's edge. They're given where they lie in the gap and both charges keep the carrier on the defect, and don't show that it glows. A width is at half height, for a Gaussian. It takes one vibration along the line for all those in the cell, and so is narrower than they would give wherever soft and stiff ones both take part. A cross-section is for direct capture by many phonons alone, into one final structure, and is the coefficient over √(3kT/m), with the density-of-states mass. It leaves out capture through excited or hydrogen-like states, other vibrations, Auger capture and light, so a real one can be far larger. The carrier is taken to be in its band, though many oxides trap holes by themselves. A host's atom between the sites, with an empty site beside it, has sometimes just swung aside by about 1 Å, with its bonds whole. A small v is a vacancy.", "notes_with_values_in_HSE06_unless_they_name_another_method": ["In this host HSE06 traps a hole with no defect, about 0.11 eV from its band's edge. So a defect binds one only by as much as its level is deeper than that.", "Some of these results are doubtful; see the notes after them."], "band_gap_eV": {"HSE06": 5.72, "DD-r²SCAN": 6.58, "HISS": 6.58, "r²SCAN": 4.59}, "level_above_valence_band_eV": {"HSE06": 4.75, "DD-r²SCAN": 5.28, "HISS": 5.48, "r²SCAN": 3.93}, "distance_between_the_minima_u½Å": {"HSE06": 6.13, "DD-r²SCAN": 6.06, "HISS": 6.11, "r²SCAN": 5.95}, "longest_move_of_an_atom_Å": {"HSE06": 0.75, "DD-r²SCAN": 0.72, "HISS": 0.72, "r²SCAN": 0.73}, "part_of_each_relaxation_energy_from_ions_beyond_the_cell_eV": 0.28, "states": [{"charge": 0, "net_spin_μB": 1, "structure_in_HSE06": "One B lies between the sites, with 2 O at 1.48 to 1.50 Å and 3 Hf at 2.36 to 2.74 Å.", "relaxation_energy_eV": {"HSE06": 1.55, "DD-r²SCAN": 1.57, "HISS": 1.67, "r²SCAN": 1.41}, "phonon_energy_meV": {"HSE06": 54, "DD-r²SCAN": 53, "HISS": 55, "r²SCAN": 51}, "Huang_Rhys_factor": {"HSE06": 27.0, "DD-r²SCAN": 28.0, "HISS": 29.0, "r²SCAN": 25.0}}, {"charge": -1, "net_spin_μB": 0, "structure_in_HSE06": "One B lies between the sites, with 1 O at 1.40 Å and 3 Hf at 2.30 to 2.42 Å.", "relaxation_energy_eV": {"HSE06": 1.18, "DD-r²SCAN": 1.26, "HISS": 1.29, "r²SCAN": 1.07}, "phonon_energy_meV": {"HSE06": 29, "DD-r²SCAN": 30, "HISS": 31, "r²SCAN": 28}, "Huang_Rhys_factor": {"HSE06": 34.0, "DD-r²SCAN": 36.0, "HISS": 36.0, "r²SCAN": 31.0}}], "electron_capture": {"reaction": "B_i(0) + e⁻ → B_i(-1)", "centre": "neutral", "energy_released_eV": {"HSE06": 0.97, "DD-r²SCAN": 1.3, "HISS": 1.1, "r²SCAN": 0.66}, "barrier_on_the_curves_eV": {"HSE06": 0.03, "DD-r²SCAN": 0.0, "HISS": 0.03}, "Marcus's_barrier_eV": {"HSE06": 0.03, "DD-r²SCAN": 0.0, "HISS": 0.02, "r²SCAN": 0.07}, "absorbed_light_that_frees_the_carrier_eV": {"HSE06": 2.52, "DD-r²SCAN": 2.87, "HISS": 2.77, "r²SCAN": 2.06}, "doubts_on_the_cross_section": "A value over 2.7e-14 cm² passes what s-wave scattering allows at 300 K, so it only shows that the capture is very fast.", "direct_multiphonon_cross_section_at_300_K_cm²": {"HSE06": 1.6e-13, "DD-r²SCAN": 2.7e-13, "HISS": 1.9e-13, "r²SCAN": 3.5e-15}, "its_range_among_the_hybrids_in_decades": 0.2, "in_HSE06": {"coupling_eV_per_u½Å": 0.046, "coupling_taken_at": "B_i(-1)", "Sommerfeld_factor_at_300_K": 1.0, "coefficient_at_300_K_cm³_per_s": 1.5e-06, "cross_section_cm²": {"150 K": 2.1e-13, "450 K": 1.3e-13}, "its_activation_energy_near_300_K_eV": -0.01}}, "hole_capture": {"reaction": "B_i(-1) + h⁺ → B_i(0)", "centre": "attractive", "energy_released_eV": {"HSE06": 4.75, "DD-r²SCAN": 5.28, "HISS": 5.48, "r²SCAN": 3.93}, "barrier_on_the_curves_eV": {"HSE06": "over 2.5", "DD-r²SCAN": "over 2.5", "HISS": "over 2.5", "r²SCAN": "over 2.5"}, "Marcus's_barrier_eV": {"HSE06": 2.09, "DD-r²SCAN": "over 2.5", "HISS": "over 2.5", "r²SCAN": 1.46}, "emitted_light_eV": {"HSE06": 3.2, "DD-r²SCAN": 3.71, "HISS": 3.81, "r²SCAN": 2.52}, "its_width_at_0_K_eV": {"HSE06": 0.41, "DD-r²SCAN": 0.42, "HISS": 0.42, "r²SCAN": 0.41}, "absorbed_light_that_frees_the_carrier_eV": {"DD-r²SCAN": 6.54}, "doubts_on_the_cross_section": "In HSE06 the capture releases over three times its relaxation energy, where one vibration gives far too little, and other routes usually take over. An attractive centre often captures much faster through its hydrogen-like states.", "direct_multiphonon_cross_section_at_300_K_cm²": {"HSE06": "under 1e-24", "DD-r²SCAN": "under 1e-24", "HISS": "under 1e-24", "r²SCAN": "under 1e-24"}, "in_HSE06": {"coupling_eV_per_u½Å": 0.0058, "coupling_taken_at": "B_i(0)", "Sommerfeld_factor_at_300_K": 15.0}}, "agreement_between_methods": {"the_level_lies": {"in the gap's upper half": "HSE06, DD-r²SCAN, HISS and r²SCAN"}, "the_lower_barrier_on_the_curves_is": {"the electron's": "HSE06, DD-r²SCAN, HISS and r²SCAN"}, "the_electron's_capture_is": {"not inverted": "HSE06, HISS and r²SCAN", "inverted": "DD-r²SCAN"}, "the_hole's_capture_is": {"inverted": "HSE06, DD-r²SCAN, HISS and r²SCAN"}, "range_of_λ_among_the_hybrids_as_percent_of_its_mean": 8}, "atoms_in_HSE06": {"orbital_that_takes_the_carrier": "By Löwdin's projections at x = 0.43 and one k-point, which can make like atoms differ, it has 35% on B1 (mostly p), 22% on Hf1 (mostly d), 8% on Hf3 (mostly d) and 6% on O2 (mostly p), and 1% on the half of the atoms that is furthest from the defect.", "bonds_and_near_distances_that_change_most_Å_from_0_to_-1": ["O2–B1 1.496 → 2.670", "Hf3–B1 2.738 → 2.327", "Hf5–O2 2.351 → 2.116", "O6–Hf1 2.126 → 2.282", "Hf4–O8 2.108 → 2.208", "O7–Hf6 2.287 → 2.188"], "columns": "atom | place at x = 0, in Å from the defect's middle | move to x = 1, in Å | moments at x = 0 and 1, in μB | Bader charges likewise", "nearest_atoms": ["B1 | 0.00 0.00 0.00 | 0.13 -0.46 0.18 | 0.29 0.00 | 0.74 0.03", "O1 | -0.26 -0.87 1.16 | -0.10 -0.32 0.11 | 0.06 0.00 | -1.55 -1.55", "O2 | -0.54 1.37 0.26 | -0.45 0.59 0.13 | 0.08 0.00 | -1.54 -1.36", "Hf1 | -2.14 0.04 0.99 | 0.16 0.09 -0.08 | 0.27 0.00 | 2.58 2.56", "Hf2 | 1.30 -0.32 -1.98 | 0.00 -0.01 0.04 | 0.01 0.00 | 2.62 2.67", "O3 | 2.16 1.23 -0.70 | -0.07 -0.02 0.01 | 0.01 0.00 | -1.40 -1.41", "O4 | -0.30 0.87 -2.47 | -0.04 -0.05 0.07 | 0.02 0.00 | -1.35 -1.36", "O5 | 0.36 -2.13 -1.56 | -0.04 0.04 0.05 | 0.01 0.00 | -1.35 -1.34", "Hf3 | 1.01 -2.51 0.43 | 0.07 -0.06 0.00 | 0.03 0.00 | 2.75 2.59", "Hf4 | 1.06 2.73 0.52 | -0.16 -0.03 0.00 | 0.03 0.00 | 2.76 2.76", "Hf5 | -1.51 2.27 -1.68 | -0.01 0.02 0.05 | 0.01 0.00 | 2.77 2.75", "O6 | -3.06 -1.47 2.17 | 0.01 0.01 -0.02 | 0.01 0.00 | -1.40 -1.41", "O7 | -2.57 3.78 -0.45 | -0.07 0.09 -0.03 | 0.00 0.00 | -1.41 -1.41", "O8 | 2.55 3.84 -0.47 | -0.03 -0.02 0.00 | 0.00 0.00 | -1.40 -1.41", "Hf6 | -3.73 4.85 -2.11 | 0.00 0.01 0.00 | 0.00 0.00 | 2.77 2.77"]}, "curves_in_HSE06": {"columns": "x | Q in u½Å | the cell's energy in eV above its own minimum, of B_i(0) | of B_i(-1). Brackets mark a point that the curve leaves out, as one charge's electrons are changing their state there or before it, and a dash one that wasn't obtained.", "points": ["-0.32 | -1.98 | 2.680 | (3.945)", "-0.26 | -1.60 | 1.457 | 2.676", "-0.19 | -1.16 | 0.616 | 1.765", "-0.16 | -0.95 | 0.378 | 1.489", "0.00 | 0.00 | 0.000 | 0.900", "0.14 | 0.88 | 0.146 | 0.810", "0.29 | 1.75 | 0.403 | 0.795", "0.43 | 2.63 | 0.626 | 0.705", "0.57 | 3.50 | 0.781 | 0.507", "0.71 | 4.38 | 0.900 | 0.266", "0.86 | 5.25 | 1.046 | 0.074", "1.00 | 6.13 | 1.270 | 0.000", "1.20 | 7.36 | 1.788 | 0.168", "1.38 | 8.44 | 2.481 | 0.615", "1.56 | 9.56 | 3.489 | 1.413", "1.75 | 10.71 | 4.865 | 2.614"]}, "host_crystal": {"primitive_cell_Å": ["5.1136 0.0000 -0.0068", "0.0000 5.1816 0.0000", "-0.8647 0.0000 5.2237"], "supercell_matrix": [[-1, 2, -1], [1, 2, 1], [2, -1, -1]], "nearest_image_Å": 12.4, "means_over_directions_in_r²SCAN": {"optical_permittivity": 4.55, "static_permittivity": 17.6, "mean_longitudinal_optical_phonon_meV": 83}, "masses_of_one_band_and_valley_in_HSE06": {"electron": {"density_of_states": 1.6, "harmonic_mean": 1.3}, "hole": {"density_of_states": 3.1, "harmonic_mean": 2.7}}}, "notes_on_the_results": {"notes_with_values_in_HSE06_unless_they_name_another_method": ["B_i(0) is never the lowest charge (a negative U), by at least 0.13 eV: +1 and -1 are equal at 4.88 eV from the valence band's edge.", "When the lowest B_i(0) was given an electron, it relaxed to a state 0.20 eV above the lowest B_i(-1).", "In HSE06, DD-r²SCAN, HISS and r²SCAN an atom moves by over 0.6 Å, so one straight vibration describes the change only roughly."]}, "run_times": ["HSE06 relaxation and search for lower electronic states in our DFT code, 4 runs (145 atoms): 33 to 45 s each on one H200.", "HSE06 in our DFT code: both charges' relaxations, the points of both curves, and the searches for lower electronic states (145 atoms): 285 s on one H200.", "HSE06 relaxation of the perfect supercell, and band edges in the primitive cell, in our DFT code (144 atoms): 19 s on one H200.", "HSE06 electron–phonon couplings with the band edges in our DFT code (145 atoms): 146 s on one H200.", "DD-r²SCAN in our DFT code: both charges' relaxations, the points of both curves, and the searches for lower electronic states (145 atoms): 308 s on one H200.", "DD-r²SCAN relaxation of the perfect supercell, and band edges in the primitive cell, in our DFT code (144 atoms): 17 s on one H200.", "HISS in our DFT code: both charges' relaxations, the points of both curves, and the searches for lower electronic states (145 atoms): 360 s on one H200.", "HISS relaxation of the perfect supercell, and band edges in the primitive cell, in our DFT code (144 atoms): 49 s on one H200.", "r²SCAN in our DFT code: both charges' relaxations, the points of both curves, and the searches for lower electronic states (145 atoms): 1,383 s on 32 vCPUs (Intel Xeon).", "r²SCAN relaxation of the perfect supercell, and band edges in the primitive cell, in our DFT code (144 atoms): 20 s on 32 vCPUs (AMD EPYC)."]}